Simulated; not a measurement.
{"formula": "VNiB3", "space_group": "Cmcm", "property": "altermagnetism and spin splitting", "method": {"name": "r²SCAN", "program": "dft", "known_error": "Its classing of a given order agreed with a second analysis for all 137 antiferromagnets in our tests, so it is as sure as the calculated order and structure."}, "caution": "The crystal's structure or ground state is in some doubt; see the notes after the results.", "values": {"is_altermagnet": false, "largest_spin_moment_within_a_sphere_μB": 0.17}, "structure": {"cell": {"a": 3.006, "b": 17.572, "c": 2.966}, "sites": [["V", "4c", 0, 0.0724, 0.25], ["Ni", "4c", 0, 0.7939, 0.25], ["B", "4c", 0, 0.3769, 0.25], ["B", "4c", 0, 0.4753, 0.25], ["B", "4c", 0, 0.6752, 0.25]], "relaxed_in": "r²SCAN", "starting_structure": "a calculated one from the Open Quantum Materials Database"}, "ground_state": {"method": "r²SCAN", "program": "dft", "energy_above_hull_meV_per_atom": 0, "magnetic_order": "antiferromagnetic", "kind_of_order_is_decided_in_this_method": false}, "notes_on_the_results": {"notes": ["In the calculated order, spins are parallel out to 6.70 Å, and opposed in all of the Ni–Ni pairs at 7.39 Å and in none at 7.72 Å. The real crystal's pattern can be another.", "It isn't an altermagnet, since a translation takes one spin's atoms to the other's, which makes the two spins' bands the same at every k-point. None of the orders that were searched is one.", "The remaining notes are on the crystal's structure and ground state.", "The magnetic order is undecided, since the lowest states are too close to rank with confidence. DFT often gives a metal weak moments that the real one lacks, so this one's may not be real."]}}